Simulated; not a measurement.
{"formula": "Cs3Rb2NaAs2", "space_group": "P3m1", "property": "orbital make-up of the electronic states", "method": {"name": "r²SCAN+rVV10, with Löwdin's projections of the states", "program": "our DFT code", "known_error": "In our tests on 61 crystals, our DFT code and VASP agreed within 0.05 eV on a centre and 1 point on a share nine times in ten, but another choice of orbitals often changes a share by 10 to 60% of itself, and typically moves a centre by 0.1 eV, or by 0.3 for an early metal's d and 0.7 for a metal's p."}, "notes": ["Our DFT code projects the states on free atoms' orbitals, made orthogonal by Löwdin's method, and our own script averages over energy, so counts and shares are approximate.", "A shell's centre is the mean energy of the middle 80% of its filled states, over all its element's atoms, and its marks are the means around their 10% and 90% points. Its count includes its share of the bonds, so a formally empty shell has one too.", "Energies are from the valence-band top, and states are counted down to −17 eV. A shell may have gaps between its marks, so its centre is a mean and needn't be a level. Weight in a distant band can pull a mark far out, and the centre too.", "The shares of the highest filled and the lowest empty state are means over any states that are degenerate with them. Those within 0.3 eV can differ, since a flatter band nearby can outweigh that state.", "The empty d shell of Cs isn't projected on, so the other atoms' shares take in part of that weight.", "These states are calculated without spin–orbit coupling, which would split Cs 5p and Rb 4p."], "caution": "Some of these results are doubtful; see the notes after them.", "values": {"filled_shells": {"Cs 5p": {"electrons_per_atom": 6.0, "centre_eV": -9.85, "lower_mark_eV": -10.4, "upper_mark_eV": -9.2}, "Rb 4p": {"electrons_per_atom": 6.0, "centre_eV": -12.21, "lower_mark_eV": -12.5, "upper_mark_eV": -12.0}, "As 4s": {"electrons_per_atom": 1.8, "centre_eV": -8.46, "lower_mark_eV": -9.5, "upper_mark_eV": -8.2}, "As 4p": {"electrons_per_atom": 4.7, "centre_eV": -0.43, "lower_mark_eV": -0.9, "upper_mark_eV": -0.1}}, "shares_within_0.3_eV_of_the_valence_band_top_percent": {"As 4p": 87, "the rest": 13}, "shares_within_0.3_eV_of_the_conduction_band_bottom_percent": {"As 4p": 15, "As 4s": 13, "the rest": 73}, "shares_of_the_highest_filled_state_percent": {"As 4p": 89, "the rest": 11}, "shares_of_the_lowest_empty_state_percent": {"As 4s": 15, "As 4p": 2, "the rest": 83}}, "structure": {"cell": {"a": 6.05, "c": 10.755}, "sites": [["Cs", "1a", 0, 0, 0], ["Cs", "1a", 0, 0, 0.3381], ["Cs", "1b", "1/3", "2/3", 0.5187], ["Rb", "1c", "2/3", "1/3", 0.1492], ["Rb", "1c", "2/3", "1/3", 0.7028], ["Na", "1b", "1/3", "2/3", 0.8734], ["As", "1a", 0, 0, 0.6762], ["As", "1b", "1/3", "2/3", 0.1512]], "relaxed_in": "r²SCAN+rVV10", "starting_structure": "a calculated one from the Open Quantum Materials Database"}, "ground_state": {"method": "r²SCAN+rVV10", "program": "our DFT code", "energy_above_hull_meV_per_atom": 63, "magnetic_order": "none"}, "notes_on_the_results": {"notes": ["The highest energy at which Cs 5p holds most of the states is −9.18 eV, and the next band begins 0.45 eV above that. The highest energy at which Rb 4p holds most of the states is −11.98 eV, and the next band begins 1.50 eV above that.", "The rest of the states lies in shells that aren't named, such as most elements' outer s, or in no orbital, as between the atoms. At the conduction-band bottom it is so large that the named shells are a poor description. Most metals' empty p shells aren't projected on, so their neighbours' counts and shares take in part of that weight.", "The remaining notes are on the crystal's structure and ground state.", "In r²SCAN+rVV10, a gap as narrow as this crystal's is often half the real one, or less."]}, "run_times": {"this_property": ["Our DFT code, r²SCAN+rVV10 single point with density of states (8 atoms, 108 k-points, 726-point k-mesh for the density of states): 23 s on 16 vCPUs (Intel Xeon)."]}}